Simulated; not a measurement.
{"formula": "Ca2Sc2Bi2As", "space_group": "I4/mmm", "property": "orbital make-up of the electronic states", "method": {"name": "r²SCAN+rVV10, with Löwdin's projections of the states", "program": "our DFT code", "known_error": "In our tests on 61 crystals, our DFT code and VASP agreed within 0.05 eV on a centre and 1 point on a share nine times in ten, but another choice of orbitals often changes a share by 10 to 60% of itself, and typically moves a centre by 0.1 eV, or by 0.3 for an early metal's d and 0.7 for a metal's p."}, "notes": ["Our DFT code projects the states on free atoms' orbitals, made orthogonal by Löwdin's method, and our own script averages over energy, so counts and shares are approximate.", "A shell's centre is the mean energy of the middle 80% of its filled states, over all its element's atoms, and its marks are the means around their 10% and 90% points. Its count includes its share of the bonds, so a formally empty shell has one too.", "Energies are from the Fermi level, and states are counted down to −17 eV. A shell may have gaps between its marks, so its centre is a mean and needn't be a level. Weight in a distant band can pull a mark far out, and the centre too.", "Densities of states are of both spins, and are converged to about 5%, except beside narrow peaks and in dips. Those at the Fermi level are averaged over about 0.1 eV, so beside a steep edge they take in its tail.", "The rest of the states lies in shells that aren't named, such as most elements' outer s, or in no orbital, as between the atoms. Most metals' empty p shells aren't projected on, so their neighbours' counts and shares take in part of that weight.", "The empty d shell of Ca is projected on for the shares, and not for the counts.", "The d shells of Ca and Sc are wide enough to take in part of the neighbours' states, so their weight in the filled states and at the Fermi level can be too high.", "These states are calculated without spin–orbit coupling, which would split Bi 6p."], "structure": {"cell": {"a": 4.998, "c": 16.322}, "sites": [["Ca", "4e", 0, 0, 0.1741], ["Sc", "4c", 0, 0.5, 0], ["Bi", "4e", 0, 0, 0.3701], ["As", "2a", 0, 0, 0]], "relaxed_in": "r²SCAN+rVV10", "starting_structure": "a calculated one from the Alexandria database"}, "values": {"filled_shells": {"Sc 3d": {"electrons_per_atom": 1.9, "centre_eV": -2.74, "lower_mark_eV": null, "upper_mark_eV": -0.2}, "Bi 6s": {"electrons_per_atom": 1.8, "centre_eV": -11.33, "lower_mark_eV": -11.5, "upper_mark_eV": -10.7}, "Bi 6p": {"electrons_per_atom": 4.5, "centre_eV": -2.82, "lower_mark_eV": -4.4, "upper_mark_eV": -1.8}, "As 4s": {"electrons_per_atom": 1.6, "centre_eV": -12.03, "lower_mark_eV": -12.5, "upper_mark_eV": -10.3}, "As 4p": {"electrons_per_atom": 4.3, "centre_eV": -4.0, "lower_mark_eV": -5.1, "upper_mark_eV": -2.3}}, "states_at_the_fermi_level_per_eV_per_atom": 0.67, "mean_states_per_eV_per_atom_in_ranges_from_the_fermi_level": {"−1.5 to 0 eV": 0.15, "−0.3 to 0 eV": 0.35, "0 to 0.3 eV": 1.11, "0 to 1.5 eV": 1.13}, "shares_at_the_fermi_level_percent": {"Sc 3d": 69, "Ca 3d": 16, "Bi 6p": 3, "As 4p": 2, "Bi 6s": 1, "the rest": 10}, "states_at_the_fermi_level_per_eV_per_atom_of_its_element": {"Ca 3d": 0.37, "Sc 3d": 1.6, "Bi 6s": 0.015, "Bi 6p": 0.06, "As 4s": 0.006, "As 4p": 0.076}}, "ground_state": {"method": "r²SCAN+rVV10", "program": "our DFT code", "energy_above_hull_meV_per_atom": 120, "magnetic_order": "none"}, "notes_on_the_results": {"notes": ["Part of Sc 3d lies far down, among the s bands, which pull its lower mark down to −7.2 eV, so that isn't given as a value.", "Within 1.5 eV of the Fermi level the density of states, per eV and atom and averaged over about 0.1 eV, is highest (1.68) at the upper end of that range. Within 1.5 eV of the Fermi level it is lowest (0.026) at −0.80 eV."]}, "run_times": {"this_property": ["Our DFT code, r²SCAN+rVV10 single point with density of states, 2 runs (7 atoms, 8×8×8 k-mesh, 14×14×14 k-mesh for the density of states): 27 to 38 s each on 16 vCPUs (Intel Xeon).", "Of these, the runs added for the analysis of the shells (methods run: r²SCAN+rVV10) used 10 vCPU-minutes.", "Of these, the runs added for the analysis of the Fermi level (methods run: r²SCAN+rVV10) used 7.2 vCPU-minutes.", "A calculation may also rest on runs that weren't added for it."]}}